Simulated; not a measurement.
{"formula": "LaCO", "space_group": "C2/m", "property": "doping limits", "method": {"name": "r²SCAN supercells of the charged native defects, at one k-point, corrected for their size, and set against HSE06's band edges", "program": "VASP 6.6.1, with our DFT code for the band edges and the permittivity, and pydefect 0.10.1 for the correction", "known_error": "Where two crystals' limits differed by 0.75 eV or more, the one with the lower value had reached the higher measured carrier density in 26 of 26 p-type pairs, mostly against three oxides, and 36 of 47 n-type ones, and in wide gaps the limits can be too hopeful by 0.7 eV or more."}, "notes": ["The limits are from vacancies of La, C and O; the vacancy of a whole C₂ group; interstitial La, C and O; the antisites La on C, La on O, C on La, C on O, O on La and O on C. Net charges are in brackets, with any spin. The elements' usual charges are no guide here, so each is taken with its electrons paired at growing charges of both signs, up to one that is too great for it, and beyond 4 only as far as its ions' full charges lead. One that involves only La keeps its usual charge, though. Unpaired electrons are tried where one of those states has a level for them. A listed state needn't be the defect's stable one anywhere in the gap, and at a high charge may include carriers that the host traps beside it. A defect that rebuilds its bonds in a way that wasn't calculated may cost less, which would make a limit too hopeful. No group was calculated as an interstitial. The supercell has 48 atoms, and its images lie 9.7 Å apart. There, at one mean-value k-point, away from Γ, VASP relaxed 154 defect structures with PBEsol, and then, with r²SCAN, each defect's best at each charge that it held. A relaxation stops, often at its first step in the second functional, once it is predicted to gain under 4 meV more in the first or 8 meV in the second, and that gain is counted. One that runs out of steps may have up to 50 meV left. The size correction (after Kumagai and Oba) uses a static permittivity of 12.9 to 15.1 by axis.", "A limit is the Fermi level at which the first of these native defects costs nothing, and says nothing of whether a dopant dissolves or is shallow.", "The remaining notes are on the crystal's structure and ground state.", "The gap in r²SCAN is typically 20 to 30% too narrow, by our tests."], "caution": "Some of these results are doubtful; see the notes after them.", "values": {"host_band_gap_eV": 4.42, "p_type_limit_above_valence_band_eV": 3.25, "n_type_limit_below_conduction_band_eV": -0.23, "growth_for_these_limits": "the only one that competing phases leave", "are_only_lower_bounds": true}, "structure": {"cell": {"a": 7.087, "b": 4.003, "c": 7.351, "beta": 95.47}, "sites": [["La", "4i", 0.184, 0, 0.2077], ["C", "4i", 0.4594, 0, 0.5718], ["O", "4i", 0.1524, 0, 0.8794]], "relaxed_in": "r²SCAN", "starting_structure": "a calculated one from the Materials Project"}, "ground_state": {"method": "r²SCAN", "program": "our DFT code", "energy_above_hull_meV_per_atom": 34, "magnetic_order": "none"}, "notes_on_the_results": {"notes": ["Aligned by the mean electrostatic potential, HSE06's valence-band top lies 0.63 eV below r²SCAN's, and its conduction-band bottom 0.38 eV above r²SCAN's, whose gap is 3.41 eV with the supercell's settings. The chemical potentials are bounded by the crystal's competing phases, calculated in our DFT code with r²SCAN at 0 K, and by O₂ at 1000 K and 1 bar, with free energies from CODATA and the NIST-JANAF tables. Any lower form of its own formula is ignored. These energies put the crystal 34 meV per atom above its competing phases of other formulas, so it is taken as level with them, which narrows the chemical potentials' range or fixes them.", "p-type limit: 3.25 eV, counted from the valence-band top into the gap. With the Fermi level there, the C₂ vacancy (+, spin 1/2) costs nothing. This is with chemical potentials, counted from the elements at 0 K, of −0.83 eV for La, −0.07 eV for C and −5.59 eV for O, in equilibrium with solid LaC₄ from our own calculations, solid LaC₂ from the Materials Project and solid La₂O₃ from the Materials Project. The limit depends on how stable solid LaC₄ really is, for which only a predicted structure was used.", "In that growth, with the Fermi level at the valence-band top, the formation energies, in the order in which the donors would pin it, are −3.25 eV for the C₂ vacancy (+, spin 1/2), −6.21 eV for the C₂ vacancy (2+), −5.89 eV for the O vacancy (2+), −2.88 eV for the O vacancy (+, spin 1/2), −5.61 eV for the C₂ vacancy (3+, spin 1/2), −7.36 eV for La on O (4+, spin 1/2), −5.36 eV for interstitial La (3+), −5.08 eV for La on O (3+), −6.26 eV for C on O (4+), −5.06 eV for interstitial C (4+), −3.72 eV for C on O (3+, spin 1/2), −2.29 eV for La on O (2+, spin 1/2), −1.92 eV for interstitial La (2+, spin 1/2), −2.28 eV for La on C (3+), −1.79 eV for interstitial C (3+, spin 1/2), −1.13 eV for O on C (2+), −0.94 eV for interstitial C (2+), −0.72 eV for La on C (2+, spin 1/2), 0.67 eV for O on C (+, spin 1/2), 0.99 eV for La on O (+), 1.76 eV for La on C (+), 4.78 eV for interstitial O (2+), 3.05 eV for interstitial C (+, spin 1/2), 4.77 eV for interstitial O (+, spin 1/2) and 17.85 eV for O on La (+, spin 1). Where a defect costs more at a greater charge, by these energies it never takes that charge with the Fermi level in the gap. For the C vacancy (2+), the C vacancy (4+), a lower form of interstitial C (4+), a lower form of interstitial C (3+, spin 1/2), a lower form of interstitial O (2+), La on C (5+), a lower form of La on C (2+, spin 1/2), La on C (4+), La on O (5+), C on La (+), C on La (3+), C on O (2+), a lower form of C on O (4+), C on O (5+), a lower form of O on La (+, spin 1) and O on La (3+) there is only a rough estimate from PBEsol, by which each would pin the Fermi level later. Around the C₂ vacancy (+, spin 1/2), its 6 nearest La (at first 2.95 to 3.29 Å away) move about 0.05 Å outwards, and its 4 nearest O (at first 3.52 Å away) move about 0.05 Å inwards, counted from where the group's middle was.", "n-type limit: −0.23 eV, counted from the conduction-band bottom into the gap, and so inside the band. Only with the Fermi level there would C on O (2−) cost nothing. In a gap this wide, the error in that edge leaves it open whether n-type doping is hindered. This is in the same growth. The limit depends on how stable solid LaC₄ really is, for which only a predicted structure was used.", "In that growth, with the Fermi level at the conduction-band bottom, the formation energies, in the order in which the acceptors would pin it, are 0.46 eV for C on O (2−), 0.70 eV for interstitial C (2−), 1.63 eV for interstitial C (4−), 0.83 eV for interstitial O (2−), 1.58 eV for interstitial C (3−, spin 1/2), 1.14 eV for the C vacancy (2−), 2.83 eV for the La vacancy (3−), 4.80 eV for O on La (5−), 2.37 eV for O on C (2−), 1.59 eV for C on O (−, spin 1/2), 8.05 eV for C on La (5−), 6.76 eV for C on La (4−, spin 1/2), 7.01 eV for O on La (4−, spin 1/2), 5.26 eV for La on C (3−), 1.83 eV for the C vacancy (−, spin 1/2), 1.85 eV for interstitial C (−, spin 1/2), 6.91 eV for C on La (3−), 5.15 eV for La on C (2−, spin 1/2), 2.74 eV for O on C (−, spin 1/2), 8.66 eV for O on La (3−), 6.70 eV for the La vacancy (2−, spin 1/2), 3.65 eV for interstitial O (−, spin 1/2), 3.76 eV for La on O (−), 7.56 eV for C on La (2−, spin 1/2), 5.27 eV for La on C (−), 11.56 eV for O on La (2−, spin 1/2), 7.80 eV for C on La (−) and 14.55 eV for O on La (−). Where a defect costs more at a greater charge, by these energies it never takes that charge with the Fermi level in the gap. C on O (2−) has 4 La at 2.37 to 2.40 Å and 1 O at 3.04 Å, where O had 4 La at 2.40 to 2.43 Å and 1 O at 2.92 Å.", "HSE06 often falls short in a gap this wide. DD-RSH-CAM, a hybrid whose exact exchange follows the crystal's screening in r²SCAN, puts the band edges 5.5 eV apart, by our DFT code and without spin–orbit coupling. In oxides that is often 0.5 eV or more too wide. With its edges in place of HSE06's, the same defects would give a p-type limit of 3.89 eV and an n-type limit of 0.23 eV. In our tests on four oxides and nitrides, published n-type limits lay within about 0.2 eV of DD-RSH-CAM's, and three p-type ones between the two hybrids'.", "The O vacancy (4+), the O vacancy (3+), the C₂ vacancy (4+), interstitial O (4+), interstitial O (3+), La on C (7+), La on C (6+), O on La (2+), O on C (4+) and O on C (3+) are left out, since each doesn't hold that charge here, and takes electrons from the valence band or from distant atoms. The C vacancy (4−), the C vacancy (3−), the O vacancy (2−), the O vacancy (−), the C₂ vacancy (2−), the C₂ vacancy (4−), the C₂ vacancy (−), the C₂ vacancy (3−), interstitial O (4−), interstitial O (3−), La on O (3−), La on O (2−), C on La (7−), C on La (6−), C on O (4−), C on O (3−), O on C (4−) and O on C (3−) are left out, since each doesn't hold that charge here, and gives electrons to the conduction band or to distant atoms. Whether a defect holds a charge was tested only in PBEsol or r²SCAN, so a state that is left out might be held with the Fermi level between r²SCAN's band edge and HSE06's. The n-type limit lies beyond r²SCAN's own band edge, so such a state could pin the Fermi level sooner. A hole or an electron in a wide orbital that is made of a band's own states is taken to move with that band's edge from r²SCAN to HSE06. The formation energies above include that change, which is 0.63 eV for the C₂ vacancy (3+, spin 1/2), 0.38 eV for interstitial La (2+, spin 1/2), 0.38 eV for interstitial C (3+, spin 1/2), 0.38 eV for interstitial C (+, spin 1/2), 0.63 eV for O on La (+, spin 1), 0.63 eV for the La vacancy (2−, spin 1/2), 0.77 eV for La on C (−), 0.77 eV for La on C (3−) and 0.77 eV for La on C (2−, spin 1/2).", "A self-trapped electron in the perfect crystal, which isn't counted here, costs nothing with the Fermi level at least 0.28 eV below the conduction-band bottom, so by this method it pins the Fermi level there first."]}, "run_times": {"this_property": ["Our DFT code, r²SCAN single point (6 atoms, 96 k-points): 7 s on 4 vCPUs (AMD EPYC).", "Our DFT code, HSE06 single point with band energies (6 atoms, 50 k-points, bands at 3 k-points): 30 s on 16 vCPUs (AMD EPYC).", "Our DFT code, r²SCAN single point with band energies (6 atoms, 192 k-points, bands at 4 k-points): 9 s on 4 vCPUs (AMD EPYC).", "Our DFT code, r²SCAN DFPT Γ-point phonons, permittivity and Born charges with their ground state (6 atoms, 96 k-points, further k-points of its own for the field's response): 13 s on 16 vCPUs (AMD EPYC).", "pydefect, finite-size charge corrections, 213 runs: 1 to 5 s each on 4 vCPUs, summing to 8.3 min.", "Our DFT code, r²SCAN DFPT permittivity and Born charges with their ground state (6 atoms, 96 k-points, further k-points of its own for the field's response): 7 s on 16 vCPUs (AMD EPYC).", "Our DFT code, RPA@r²SCAN dielectric matrix at one q-point with its ground state (6 atoms, 4 k-points, 932 empty bands, 150 eV screening cutoff): 10 s on 16 vCPUs (AMD EPYC).", "Our DFT code, DD-RSH-CAM single point (6 atoms, 50 k-points): 10 s on 16 vCPUs (AMD EPYC).", "Our DFT code, DD-RSH-CAM's screened stand-in single point with band energies (6 atoms, 50 k-points, bands at 3 k-points): 26 s on 16 vCPUs (AMD EPYC).", "Its runs, timed or not, include those on the perfect crystal, and any on an element, but not those behind its hull of competing phases."]}}